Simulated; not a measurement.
{"material": "amorphous SiO₂/largely crystalline HfO₂ with an oxide layer of 50% Ge and 50% Mo", "family": "dipole layers between amorphous silica and largely crystalline hafnia", "design": {"dopant": "Mo", "codopant": "Ge", "share": 50}, "added_cations_1e14_per_cm2": {"Ge": 3.63, "Mo": 3.63}, "method": "Learned potentials made this structure. NEP89 quenched the two films, and PET-MAD relaxed them, and then, with every mass set to 25 u, melted the middle of the stack at 5000 K, held it at 3200 K for 4.5 ps, cooled it to 1400 K in 9 ps and then to 100 K, and relaxed it. r²SCAN at 500 eV (PAW, Γ point, dipole correction) then relaxed it for up to 12 steps, towards 0.12 eV/Å. Atoms tagged 0 stayed where the potentials put them, and those tagged 2 moved as one body. The undoped stacks' and crystalline oxides' values were calculated beforehand in the DFT code, with the same PAW files. A threshold shift is the vacuum step of a blank, which is the same stack with a layer of HfO₂, less this stack's.", "check_against_measurements": "This method missed its check: for six elements, differences between mean shifts were 0.32 V off, where 0.25 was allowed and predicting no change gives 0.44. That supports a large change's direction, and not its size. The other quantities are unchecked. No measured shift was compared for Ge. No measured shift was compared for Mo.", "limits": "There is no silicon channel, gate metal or fixed charge, and the layer was put at the interface by hand. The potentials have no explicit long-range electrostatics. PET-MAD's energies favour large dipoles more than r²SCAN's do, so it probably exaggerates differences between layers. The slab's free faces can set its gap. The melt's height is fixed by an assumed volume for each oxide, which the added thickness mostly repeats.", "note": "This is one small glass. Its step scatters from glass to glass by 0.6 to 1.2 V, depending on the layer, so only the mean of many is a prediction. A state's shares are as the DFT code divides it among the atoms, and another division would give other shares.", "zero_of_the_shifts": "The blank only adds HfO₂ to HfO₂, which should shift nothing, yet its vacuum step lies 0.26 ± 0.05 V from that of the stack with no layer, for an unknown cause. So the zero of these shifts is unsure by about that much, and those from the blank were mostly more negative than the measured ones.", "threshold_shift_of_all_cells_V": {"mean": -0.362, "standard_error": 0.067, "cells": 127, "mean_from_the_stack_with_no_layer": -0.097}, "r2SCAN": {"vacuum_step_hafnia_less_silica_eV": -0.202, "slab_gap_eV": 2.231, "highest_filled_state_shares": {"O": 0.95, "Si": 0.0, "Hf": 0.05, "Ge": 0.0, "Mo": 0.0}, "lowest_empty_state_shares": {"O": 0.39, "Si": 0.01, "Hf": 0.02, "Ge": 0.06, "Mo": 0.52}, "threshold_shift_V": -1.291, "largest_force_left_eV_per_angstrom": 0.093, "dopants": {"Ge": {"effective_coordination_number": 4.23, "oxygen_bond_angstrom": 1.784, "share_of_its_oxygens_on_Si": 0.18, "share_of_its_oxygens_on_Hf": 0.53}, "Mo": {"effective_coordination_number": 3.75, "oxygen_bond_angstrom": 1.758, "share_of_its_oxygens_on_Si": 0.06, "share_of_its_oxygens_on_Hf": 0.31}}, "Si_O_Si_bridges": 46, "oxygens_on_one_Si": 4, "O_O_bonds": 0}, "HSE06_on_that_structure": {"vacuum_step_hafnia_less_silica_eV": -0.238, "slab_gap_eV": 3.255}, "structure_from_the_learned_potentials": {"cell_angstrom": [10.5, 10.5, 30.0], "elements": "O Si Si O O Si Si O O Si O O Si O O O O O Si O O O O O O O O O Si O O Si O O O Si Si O O O Si O O O Si O O Si O O Si Si Si O Si O O O O Si O O Si Si Si O Si Si O O O O Hf Hf O Hf Hf O O O Hf Hf O O O O O O O O O O Hf O O O Hf Hf Hf O O O O O O Hf O Hf O O O O O O O O O Hf Hf Hf O O O Hf O O O Hf O O Hf Hf Hf O O Hf O O Hf O O Hf O Hf O Ge O O Ge Mo O O O O O Ge Ge O O O O O O O O Mo O O O Mo Mo O", "tags": "1000101111101001001100001010101011101111000010000101110001101010001001101211121122121222121222211212211122211212112222212111111212112122221111221111111111111111111111111111", "positions_angstrom": [[10.385, 0.099, 9.879], [2.773, 7.508, 6.05], [5.548, 6.995, 6.855], [3.584, 1.217, 7.796], [2.683, 1.945, 10.085], [3.217, 6.475, 8.561], [10.449, 4.886, 10.474], [2.68, 3.612, 12.228], [4.22, 10.436, 10.257], [4.534, 0.117, 11.872], [8.462, 2.419, 9.248], [2.497, 7.604, 7.65], [3.802, 2.992, 13.199], [8.548, 8.969, 5.893], [0.393, 4.509, 6.629], [1.002, 10.314, 12.39], [6.854, 7.806, 7.367], [10.115, 5.268, 8.992], [3.945, 1.249, 9.362], [6.943, 7.045, 17.913], [9.142, 8.653, 8.463], [6.147, 5.694, 6.093], [2.276, 0.732, 5.663], [8.913, 0.657, 7.43], [1.149, 3.877, 10.231], [10.33, 0.14, 5.285], [10.105, 1.905, 11.512], [8.212, 4.478, 7.336], [10.266, 0.294, 11.481], [4.796, 1.503, 5.513], [9.135, 4.188, 11.106], [2.027, 4.667, 6.583], [2.824, 6.73, 10.117], [8.808, 10.171, 11.924], [5.278, 2.138, 9.71], [0.05, 9.358, 8.883], [5.343, 3.739, 9.522], [4.128, 1.53, 12.562], [4.362, 6.804, 19.515], [1.813, 7.846, 12.344], [6.69, 4.342, 6.794], [7.545, 0.778, 5.169], [4.416, 7.71, 5.898], [2.776, 3.269, 6.173], [7.431, 0.334, 11.344], [5.593, 3.934, 7.936], [2.401, 5.958, 5.615], [9.656, 5.201, 7.445], [9.346, 6.672, 6.834], [7.549, 1.973, 11.624], [8.824, 0.057, 5.898], [2.608, 3.449, 10.638], [1.491, 7.285, 10.879], [0.833, 8.307, 9.834], [1.202, 10.078, 5.99], [2.55, 5.073, 8.071], [4.798, 6.534, 8.215], [0.407, 6.155, 11.301], [3.911, 4.269, 10.053], [6.364, 1.635, 5.926], [6.489, 4.394, 10.495], [6.475, 1.238, 7.508], [8.825, 2.633, 10.827], [3.366, 1.736, 6.28], [7.773, 1.135, 8.492], [0.888, 9.844, 7.581], [2.108, 9.273, 12.999], [8.456, 7.984, 7.158], [6.737, 3.186, 5.681], [4.514, 0.415, 14.98], [7.383, 0.134, 9.721], [1.851, 8.677, 5.397], [4.474, 2.959, 20.784], [4.591, 2.158, 24.405], [10.146, 7.588, 14.518], [8.089, 3.213, 20.675], [1.034, 8.704, 20.604], [2.84, 1.01, 24.829], [4.565, 1.494, 19.325], [6.398, 2.04, 21.061], [2.837, 10.076, 23.302], [6.343, 10.074, 23.3], [5.18, 9.434, 18.978], [4.59, 3.411, 22.823], [1.824, 7.077, 19.843], [6.342, 8.701, 24.77], [9.84, 8.7, 24.781], [8.101, 8.663, 22.818], [6.362, 9.848, 21.199], [2.838, 6.262, 24.83], [9.795, 4.695, 21.219], [4.59, 0.686, 23.014], [9.838, 4.82, 23.306], [8.09, 5.939, 23.01], [6.341, 1.009, 24.828], [2.973, 9.554, 21.03], [8.143, 8.638, 20.7], [4.59, 7.409, 24.402], [6.908, 2.527, 16.962], [1.082, 8.663, 22.818], [8.092, 3.413, 22.821], [1.585, 2.361, 18.88], [6.566, 7.306, 20.679], [8.386, 5.074, 19.147], [1.089, 0.69, 23.013], [2.837, 4.822, 23.308], [4.589, 5.936, 23.015], [1.014, 3.104, 20.632], [6.554, 4.605, 17.588], [6.342, 3.451, 24.776], [2.761, 4.512, 21.063], [8.092, 0.69, 23.01], [2.896, 0.414, 17.178], [4.559, 4.277, 19.279], [1.089, 3.411, 22.826], [2.836, 8.702, 24.77], [6.34, 6.261, 24.829], [8.092, 2.156, 24.404], [6.34, 4.823, 23.305], [6.582, 9.038, 17.378], [4.591, 8.661, 22.818], [4.576, 8.701, 16.575], [9.753, 2.188, 20.724], [6.376, 0.666, 19.518], [7.593, 6.104, 15.401], [9.714, 7.39, 20.146], [0.769, 4.763, 19.157], [8.092, 7.409, 24.401], [4.766, 5.697, 15.18], [9.836, 3.448, 24.78], [2.587, 0.766, 19.243], [6.06, 5.684, 19.434], [1.087, 7.41, 24.402], [6.418, 4.606, 21.12], [9.837, 6.257, 24.83], [9.84, 10.071, 23.304], [9.84, 1.006, 24.831], [1.088, 5.937, 23.014], [4.76, 8.466, 20.638], [7.767, 9.611, 19.003], [7.96, 1.825, 15.109], [2.784, 5.461, 19.177], [2.84, 3.451, 24.781], [1.089, 2.156, 24.408], [3.195, 3.325, 14.661], [3.955, 4.18, 16.013], [2.988, 4.983, 17.162], [1.112, 9.984, 19.202], [7.979, 5.628, 17.29], [8.801, 3.305, 14.661], [6.063, 8.254, 14.62], [9.783, 9.705, 21.246], [0.752, 8.677, 16.802], [9.596, 6.372, 17.211], [8.326, 8.928, 16.316], [6.511, 4.504, 12.229], [9.948, 5.716, 19.765], [7.864, 4.159, 13.326], [6.354, 6.223, 12.667], [5.217, 3.782, 13.08], [2.713, 1.895, 21.064], [7.542, 2.326, 18.855], [8.632, 3.944, 16.371], [6.113, 10.296, 12.07], [6.437, 0.593, 17.3], [9.865, 7.944, 16.158], [5.13, 2.955, 16.318], [2.166, 9.346, 14.617], [3.647, 9.508, 12.575], [3.491, 9.919, 15.86], [6.164, 6.578, 14.478], [10.407, 3.072, 14.228]]}, "structure_after_r2SCAN": {"cell_angstrom": [10.5, 10.5, 30.0], "elements": "O Si Si O O Si Si O O Si O O Si O O O O O Si O O O O O O O O O Si O O Si O O O Si Si O O O Si O O O Si O O Si O O Si Si Si O Si O O O O Si O O Si Si Si O Si Si O O O O Hf Hf O Hf Hf O O O Hf Hf O O O O O O O O O O Hf O O O Hf Hf Hf O O O O O O Hf O Hf O O O O O O O O O Hf Hf Hf O O O Hf O O O Hf O O Hf Hf Hf O O Hf O O Hf O O Hf O Hf O Ge O O Ge Mo O O O O O Ge Ge O O O O O O O O Mo O O O Mo Mo O", "tags": "1000101111101001001100001010101011101111000010000101110001101010001001101211121122121222121222211212211122211212112222212111111212112122221111221111111111111111111111111111", "positions_angstrom": [[10.364, 0.093, 9.881], [2.773, 7.508, 6.05], [5.548, 6.995, 6.855], [3.584, 1.217, 7.796], [2.655, 2.022, 10.068], [3.217, 6.475, 8.561], [10.418, 4.918, 10.493], [2.845, 3.691, 12.252], [4.113, 10.43, 10.253], [4.463, 0.065, 11.866], [8.452, 2.414, 9.253], [2.497, 7.604, 7.65], [3.776, 2.88, 13.29], [8.548, 8.969, 5.893], [0.393, 4.509, 6.629], [0.983, 10.286, 12.385], [6.854, 7.806, 7.367], [10.115, 5.268, 8.992], [3.895, 1.264, 9.375], [6.692, 6.976, 18.102], [9.142, 8.653, 8.463], [6.147, 5.694, 6.093], [2.276, 0.732, 5.663], [8.913, 0.657, 7.43], [1.182, 3.977, 10.357], [10.33, 0.14, 5.285], [10.102, 1.9, 11.509], [8.212, 4.478, 7.336], [10.247, 0.286, 11.489], [4.796, 1.503, 5.513], [9.118, 4.186, 11.097], [2.027, 4.667, 6.583], [2.793, 6.714, 10.116], [8.78, 10.17, 11.917], [5.251, 2.116, 9.715], [0.05, 9.358, 8.883], [5.356, 3.719, 9.537], [3.979, 1.442, 12.561], [4.083, 6.667, 19.706], [1.776, 7.814, 12.355], [6.69, 4.342, 6.794], [7.545, 0.778, 5.169], [4.416, 7.71, 5.898], [2.776, 3.269, 6.173], [7.4, 0.322, 11.335], [5.593, 3.934, 7.936], [2.401, 5.958, 5.615], [9.656, 5.201, 7.445], [9.346, 6.672, 6.834], [7.54, 1.957, 11.624], [8.824, 0.057, 5.898], [2.652, 3.514, 10.674], [1.463, 7.29, 10.877], [0.864, 8.329, 9.816], [1.202, 10.078, 5.99], [2.55, 5.073, 8.071], [4.798, 6.534, 8.215], [0.302, 6.236, 11.275], [3.933, 4.303, 10.014], [6.364, 1.635, 5.926], [6.471, 4.278, 10.592], [6.475, 1.238, 7.508], [8.82, 2.63, 10.836], [3.366, 1.736, 6.28], [7.773, 1.135, 8.492], [0.888, 9.844, 7.581], [2.07, 9.235, 13.024], [8.456, 7.984, 7.158], [6.737, 3.186, 5.681], [4.363, 0.416, 15.084], [7.37, 0.128, 9.708], [1.851, 8.677, 5.397], [4.211, 2.816, 20.952], [4.354, 1.997, 24.572], [9.713, 7.583, 14.416], [7.841, 3.083, 20.852], [0.785, 8.54, 20.764], [2.603, 0.848, 24.996], [4.324, 1.37, 19.497], [6.156, 1.911, 21.252], [2.6, 9.914, 23.468], [6.106, 9.913, 23.467], [4.89, 9.326, 19.157], [4.353, 3.25, 22.99], [1.492, 6.839, 20.063], [6.106, 8.54, 24.937], [9.604, 8.539, 24.948], [7.864, 8.502, 22.985], [6.123, 9.71, 21.362], [2.601, 6.101, 24.997], [9.541, 4.565, 21.364], [4.354, 0.525, 23.181], [9.601, 4.659, 23.473], [7.853, 5.778, 23.177], [6.104, 0.848, 24.995], [2.723, 9.393, 21.199], [7.9, 8.507, 20.864], [4.353, 7.247, 24.568], [6.572, 2.454, 17.142], [0.845, 8.501, 22.985], [7.856, 3.252, 22.988], [1.288, 2.112, 19.043], [6.316, 7.181, 20.828], [8.203, 5.02, 19.212], [0.852, 0.528, 23.179], [2.6, 4.661, 23.475], [4.352, 5.775, 23.182], [0.763, 2.912, 20.789], [6.302, 4.541, 17.706], [6.105, 3.289, 24.943], [2.518, 4.328, 21.209], [7.855, 0.528, 23.176], [2.699, 0.285, 17.268], [4.325, 4.142, 19.44], [0.852, 3.25, 22.992], [2.599, 8.54, 24.936], [6.103, 6.1, 24.995], [7.855, 1.995, 24.57], [6.103, 4.662, 23.472], [6.316, 8.959, 17.576], [4.354, 8.5, 22.985], [4.422, 8.63, 16.641], [9.49, 2.039, 20.907], [6.136, 0.568, 19.702], [7.131, 6.104, 15.534], [9.452, 7.256, 20.286], [0.53, 4.561, 19.294], [7.855, 7.247, 24.568], [4.363, 5.496, 15.226], [9.599, 3.287, 24.946], [2.373, 0.574, 19.387], [5.812, 5.571, 19.599], [0.85, 7.248, 24.569], [6.208, 4.488, 21.262], [9.6, 6.096, 24.997], [9.603, 9.909, 23.47], [9.603, 0.844, 24.998], [0.851, 5.776, 23.181], [4.522, 8.336, 20.816], [7.522, 9.508, 19.172], [7.385, 1.77, 15.228], [2.54, 5.293, 19.342], [2.603, 3.29, 24.948], [0.852, 1.994, 24.574], [3.043, 3.137, 14.703], [3.624, 4.036, 16.135], [2.664, 4.833, 17.297], [0.966, 9.713, 19.276], [7.71, 5.597, 17.426], [8.517, 3.051, 14.82], [5.452, 8.058, 14.394], [9.556, 9.553, 21.393], [0.217, 8.837, 16.634], [9.277, 6.378, 17.13], [7.825, 8.862, 16.233], [6.479, 4.296, 12.35], [9.762, 5.584, 19.923], [7.91, 4.04, 13.366], [6.125, 5.985, 12.731], [5.298, 3.478, 13.316], [2.462, 1.717, 21.212], [7.263, 2.265, 19.026], [8.388, 3.855, 16.435], [6.058, 10.304, 12.027], [6.161, 0.515, 17.512], [9.407, 7.946, 16.05], [4.749, 2.83, 16.623], [2.084, 9.276, 14.64], [3.61, 9.439, 12.581], [3.356, 9.871, 15.93], [5.737, 6.411, 14.498], [10.041, 2.411, 14.521]]}, "run_times": ["melt and quench of 2 cells with the learned potential PET-MAD, 64 runs (172 atoms): 2,213 to 8,244 s each on 4 vCPUs (AMD EPYC, Intel Xeon).", "r²SCAN relaxation, 128 runs (172 atoms): 115 to 1,035 s each on 16 vCPUs (AMD EPYC, Intel Xeon).", "HSE06 single point, 4 runs (172 atoms): 483 to 725 s each on 16 vCPUs (AMD EPYC, Intel Xeon)."]}